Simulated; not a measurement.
{"formula": "Sn2As2Te5", "space_group": "P-3m1", "property": "refractive index and optical absorption", "method": {"name": "r²SCAN with spin–orbit coupling, by independent particles, with the shift that would give HSE06's gap without the coupling, and without excitons, local fields or phonons", "program": "dft"}, "notes": ["Optical spectrum by independent particles, in the DFT code with r²SCAN and spin–orbit coupling, on the structure that r²SCAN+rVV10 relaxed, without excitons, local fields or phonons. Each transition is smeared by 0.1 eV, which limits how well an onset is placed.", "The remaining notes are on the crystal's structure and ground state.", "With spin–orbit coupling a gap in r²SCAN+rVV10 is usually too narrow, so it needn't be nearer the real one than the gap without."], "caution": "Some of these results are doubtful; see the notes after them.", "values": {"refractive_index_at_589_nm": null, "onset_of_direct_absorption_at_1_per_μm_eV": null}, "structure": {"cell": {"a": 4.239, "c": 17.031}, "sites": [["Sn", "2d", "1/3", "2/3", 0.1148], ["As", "2c", 0, 0, 0.3325], ["Te", "1a", 0, 0, 0], ["Te", "2d", "1/3", "2/3", 0.419], ["Te", "2d", "1/3", "2/3", 0.7739]], "relaxed_in": "r²SCAN+rVV10", "starting_structure": "a calculated one, made by putting other elements into a structure from the Materials Project or the Crystallography Open Database and relaxing it with the learned potential PET-OMat"}, "ground_state": {"method": "r²SCAN+rVV10", "program": "dft", "energy_above_hull_meV_per_atom": 34, "magnetic_order": "none"}, "notes_on_the_results": {"notes": ["Since the unshifted direct gap with the coupling is so narrow, none of the figures in these notes is given as a value.", "Every transition is moved up by 0.11 eV, which without the coupling would make the least direct gap 0.30 eV, as in HSE06. The coupling narrows r²SCAN's least direct gap by 0.08 eV, to 0.11 eV, which the shift makes 0.22 eV. It narrows r²SCAN's band gap by 0.14 eV, and the same change turns the 0.29 eV in HSE06 into 0.15 eV.", "Averaged over polarisations, absorption reaches 1 per μm (10⁴ cm⁻¹) at 0.22 eV, which is 0.07 eV above the band gap of 0.15 eV, and 10 per μm at 0.57 eV. At 589 nm (2.10 eV) it is 120 per μm.", "The polarisations' onsets lie close together: their spread, from where one reaches 1 per μm to where all do, is 0.05 eV.", "Up to 7 eV, the mean ε₂ has a peak of 97 at 1.2 eV.", "With the ions held, the mean permittivity is 84.89 in the static limit, for a long-wave index of 9.21 and a birefringence of 1.645. At 589 nm the mean refractive index is 3.66 (3.53 across c and 3.91 along c), with a birefringence of 0.377. That photon's energy lies above the direct gap, so the index there is the real part of a complex one, and can change fast with the wavelength. The mean index doesn't rise from 656 nm to 486, where it is 4.15 and 2.34, so it has no Abbe number.", "Sunlight (AM1.5G) offers 69.0 mA/cm² above the band gap of 0.15 eV, of which a film 500 nm thick on a mirror, with no reflection at its front, absorbs 69.0 by direct transitions. With only the radiative loss of a perfect absorber with that gap, the film's efficiency would be 0.6%.", "Without the coupling, by the same functional and shift, absorption would reach 1 per μm at 0.30 eV, which is 0.01 eV above its band gap of 0.29 eV; at 589 nm the absorption would be 122 per μm and the index 4.17; the film's efficiency would be 4.8%.", "Local fields would lower the index and the absorption most for light polarised perpendicular to its layers. The shift exceeds the unshifted direct gap with the coupling, so the strength of the absorption near the edge is uncertain. With the coupling the unshifted direct gap is under 0.15 eV. In this sum one k-point at so narrow a gap stands for its whole cell of the mesh, or is missed, so the absorption near the edge and the permittivity can be out several times over.", "The remaining notes are on the crystal's structure and ground state.", "In r²SCAN+rVV10, a gap as narrow as this crystal's is often half the real one, or less."], "on_the_method": {"known_error": "Our tests don't cover a spectrum that fails its checks."}}, "run_times": {"this_property": ["r²SCAN single point, 2 runs (9 atoms): 8 s (36 k-points) and 14 s (225 k-points) on 4 vCPUs (AMD EPYC).", "r²SCAN single point with band energies, 2 runs (9 atoms, 144 k-points): 11 s (bands at 96 k-points) and 12 s (bands at 78 k-points) on 16 vCPUs (AMD EPYC).", "r²SCAN single point with band energies, 3 runs (9 atoms, 144 k-points): from 13 s to 25 s (both of those: bands at 51 k-points) on 4 vCPUs, summing to 53 s.", "HSE06 single point with band energies, 6 runs (9 atoms, 98 k-points): from 41 s (bands at 21 k-points) to 1.8 min (bands at 8 k-points) on 16 vCPUs (AMD EPYC), summing to 6.2 min.", "r²SCAN+SOC single point with band energies (9 atoms, 98 k-points, with a search for the band edges over many further k-points): 32 s on 16 vCPUs (AMD EPYC).", "r²SCAN+SOC ground state and band symmetries (9 atoms, 72 k-points): 41 s on 16 vCPUs (AMD EPYC).", "r²SCAN+SOC single point with independent-particle optics (9 atoms, 225 k-points, 6,075-point k-mesh for the optics, 96 empty bands): 25 min on 32 vCPUs (AMD EPYC).", "r²SCAN single point with independent-particle optics (9 atoms, 225 k-points, 6,075-point k-mesh for the optics, 48 empty bands): 3.8 min on 16 vCPUs (AMD EPYC).", "r²SCAN single point with independent-particle optics (9 atoms, 162 k-points, 48 empty bands): 22 min on 4 vCPUs (AMD EPYC).", "Together these used 18 vCPU-hours."]}}